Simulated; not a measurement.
{"formula": "SrAu2SnSe4", "space_group": "I222", "property": "large polarons", "method": {"name": "r²SCAN+rVV10, by Fröhlich's model and Feynman's solution of it, from the band masses, the Born charges and the vibrations at Γ, with the response to a field in r²SCAN", "program": "dft", "known_error": "In our tests on six simple semiconductors and halides, the electrons' coupling lay within 20% of the value that follows from measurements in five (listed by Devreese, arXiv:cond-mat/0004497) and was half of it in CuCl (whose measured phonon we took from memory), and holes, edges of d or f bands and compounds of Pb, Bi or Po weren't tested."}, "notes": ["Spin–orbit coupling is left out. Where an edge is made of the levels of Au or Sn or Se, other than s levels, it can change that carrier's mass severalfold, and the other values change with the mass.", "Masses are in electron masses, at the polar phonons' energy from each band edge, and α is the Fröhlich coupling. The model leaves out short-range forces, which can trap a carrier whatever its α.", "Here k is in the reciprocal vectors of the cell that is given."], "caution": "Some of these results are doubtful; see the notes after them.", "structure": {"cell": {"a": 6.806, "b": 7.849, "c": 8.288}, "sites": [["Sr", "2a", 0, 0, 0], ["Au", "4h", 0.5, 0.3105, 0], ["Sn", "2d", 0, 0.5, 0], ["Se", "8k", 0.2136, 0.3077, 0.1776]], "relaxed_in": "r²SCAN+rVV10", "starting_structure": "a calculated one, made by putting other elements into a structure from the Materials Project or the Crystallography Open Database and relaxing it with the learned potential PET-OMat"}, "values": {"electron_frohlich_coupling": null, "electron_polaron_binding_meV": null, "electron_polaron_mass_m_e": null, "hole_frohlich_coupling": null, "hole_polaron_binding_meV": null, "hole_polaron_mass_m_e": null, "mean_longitudinal_polar_phonon_meV": null}, "ground_state": {"method": "r²SCAN+rVV10", "program": "dft", "energy_above_hull_meV_per_atom": 54, "magnetic_order": "none"}, "notes_on_the_results": {"notes": ["A polar vibration is so soft that the coupling depends on small errors in the forces. The lowest polar one lies at 28 cm⁻¹, and its kinetic energy is 63% Sr, 23% Se and 14% Au. Adding (2.5 meV)² to the square of each vibration's energy changes the coupling by more than our limit of 8%.", "ε∞ is 7.54 and ε₀ is 15.0, and 1/ε∞ − 1/ε₀, as a mean over directions, is 0.0645. The longitudinal polar modes that screen most lie between 4 and 29 meV. One mean stands for them only roughly. Of all this, only ε∞ counts as a value.", "Electrons, at Γ: the conductivity mass is 0.38, and α uses ⟨√m⟩² = 0.39. Summed over the polar modes, α is 1.58, and with a mean phonon of 11 meV the length √(ħ/2mω) is 30.6 Å. The polaron is bound by 17.0 meV, and its mass is 0.50. Another valley at the zone-boundary point k = (0, 0, 1), 0.09 eV further from the gap, is left out. None of these numbers for the electrons counts as a value, since they rest on that soft vibration.", "Holes, at the zone-boundary point k = (0, 0, 1): the conductivity mass is 0.57, and α uses ⟨√m⟩² = 0.68. Summed over the polar modes, α is 1.96, and with a mean phonon of 11 meV the length √(ħ/2mω) is 22.8 Å. The polaron is bound by 21.7 meV, and its mass is 0.95. With the band's anisotropy, the coupling is taken to add to the polaron's mass as α = 2.54 would in a round band. By direction and band, the masses run from about 0.33 to 3.0 or more, so one mass stands for them only roughly. None of these numbers for the holes counts as a value, since they rest on that soft vibration.", "With so narrow a calculated gap, ε∞ and a light band's mass can be far off, and the polarons' values with them.", "The remaining notes are on the crystal's structure and ground state.", "At its size, the gap in r²SCAN+rVV10 is typically 20 to 40% too narrow, by our tests, and can be under half the real one."]}, "run_times": {"this_property": ["r²SCAN+rVV10 finite-difference Γ-point phonons with their ground state, 2 runs (8 atoms): 74 s (108 k-points) and 3.5 min (384 k-points) on 16 vCPUs (AMD EPYC).", "r²SCAN DFPT permittivity and Born charges with their ground state (8 atoms, 108 k-points, further k-points of its own for the field's response): 51 s on 16 vCPUs (AMD EPYC).", "r²SCAN+rVV10 single point with band energies, 4 runs (8 atoms, 108 k-points): from 14 s (bands at 4 k-points) to 32 s (bands at 56 k-points) on 4 vCPUs (AMD EPYC), summing to 93 s.", "Together these used 96 vCPU-minutes."]}}